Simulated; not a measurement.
{"formula": "MgRh2Zn2", "space_group": "C2/m", "property": "Bader charges", "method": {"name": "r²SCAN, with Bader's analysis of the density", "program": "our DFT code", "known_error": "In our tests on over 100 crystals, our DFT code's and VASP's mean charges of an element differed by 0.01 e in the median, and by about 0.3 e at most, in perchlorates, where our DFT code's match a calculation with all the electrons."}, "notes": ["A Bader charge is not an oxidation state: in a salt it's usually smaller, and in an alloy it also counts how the atoms share the space.", "Our own script averages the atoms' charges, and gives any maximum of the density on a bond between two like atoms of a non-metal or metalloid to those atoms.", "Electrons between the atoms, as in an electride, count as an atom's unless the density has a maximum there."], "values": {"mean_charges_e": {"Mg": 1.6, "Rh": -0.92, "Zn": 0.12}, "mean_basin_volumes_Å3": {"Mg": 5.3, "Rh": 19.8, "Zn": 13.2}}, "structure": {"cell": {"a": 8.341, "b": 4.017, "c": 5.942, "beta": 134.26}, "sites": [["Mg", "2a", 0, 0, 0], ["Rh", "4i", 0.4337, 0, 0.2234], ["Zn", "4i", 0.1943, 0, 0.622]], "relaxed_in": "r²SCAN", "starting_structure": "a calculated one from the Alexandria database"}, "ground_state": {"method": "r²SCAN", "program": "our DFT code", "energy_above_hull_meV_per_atom": 93, "magnetic_order": "none"}, "run_times": {"this_property": ["Our DFT code, r²SCAN single point with Bader charges (5 atoms, 1,215 k-points): 34 s on 4 vCPUs (Intel Xeon)."]}}